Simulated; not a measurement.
{"formula": "B4C", "space_group": "R-3m", "property": "relaxed structure and formation energy", "method": {"name": "r²SCAN", "program": "dft", "known_error": "On alloys and other crystals with few anions or none in our tests, it missed measured formation enthalpies by 0.05 eV per atom and volumes by 1.5% on average. Its competing phases and elements may have used one too. Put on one zero, their energies agreed within 0.13 meV per atom in nine of ten, but about one magnetic run in fifty ended in another state."}, "notes": ["A learned potential took the relaxation's first steps, and DFT finished it. No distortion of lower symmetry was looked for, except any that an order of spins or orbitals brings, so the crystal may be unstable against one.", "The hull is built from a list of measured and predicted phases of these elements, in the same method. Most of those were relaxed by a learned potential and then loosely by DFT, which in a few left the potential's cell as it was.", "A label such as B1 counts that element's sites, in the structure's order.", "A real form can lie above another if it is made at high pressure or temperature. DFT can also misrank two forms, as r²SCAN puts rutile above anatase, and hcp Co above bcc.", "The gap in r²SCAN is typically 20 to 30% too narrow, by our tests."], "structure": {"cell": {"a": 5.632, "c": 12.076}, "sites": [["B", "18h", 0.1079, 0.8921, 0.3861], ["B", "18h", 0.166, 0.834, 0.1404], ["C", "3a", 0, 0, 0], ["C", "6c", 0, 0, 0.1098]], "relaxed_in": "r²SCAN", "before_relaxation": {"source": "a calculated one from the Alexandria database", "space_group": "R-3m", "cell": {"a": 5.644, "c": 12.116}, "sites": [["B", "18h", 0.1079, 0.8921, 0.3862], ["B", "18h", 0.1659, 0.8341, 0.1405], ["C", "3a", 0, 0, 0], ["C", "6c", 0, 0, 0.1101]]}}, "values": {"formation_energy_eV_per_atom": -0.048, "energy_above_hull_meV_per_atom": 78, "cohesive_energy_eV_per_atom": 6.52, "band_gap_eV": 1.79, "gap_is_direct": false, "least_direct_gap_eV": 1.83, "density_g_per_cm3": 2.49, "volume_Å3_per_atom": 7.37, "magnetic_order": "none", "dimensions_of_bonding": 3, "is_polar": false, "nearest_neighbours_Å": {"C–C": 1.33, "B–C": 1.66, "B–B": 1.71}, "neighbours": {"B1": "6 B at 1.71 to 1.82 Å", "B2": "1 C at 1.66 Å and 5 B (2 at 1.75, 2 at 1.78 and 1 at 1.79 Å)", "C1": "2 C at 1.33 Å (180° apart)", "C2": "1 C at 1.33 Å and 3 B at 1.66 Å"}, "lowest_mixture_of_other_formulas": [{"formula": "B13C2", "space_group": "R-3m", "share_of_atoms": 0.923, "formation_energy_eV_per_atom": -0.092, "structure_is_from": "the Materials Project"}, {"formula": "C", "share_of_atoms": 0.077}], "energy_above_that_mixture_meV_per_atom": 36}, "measured": ["Measured: band gap 2.09 eV (optical measurements).", "Measured: band gap 2.1 eV (rhombohedral, 298 K, listed as direct).", "Measured: band gap 2.0 eV (icosahedral).", "Measured: cohesive energy 3020 kJ/mol, or 6.26 eV per atom.", "Measured: density 2.52 g/cm³ (pore-free).", "Measured: density 2.51 g/cm³ (icosahedral).", "Measured: formation enthalpy -71.1 kJ/mol (298.15 K).", "Measured: formation enthalpy -0.147 eV/atom (298 K)."], "notes_on_the_results": {"notes": ["The formation energy is relative to α-rhombohedral B and graphite.", "The crystal lies 78 meV per atom above another structure of this formula, one from the Materials Project in space group Cm. That structure has a formation energy of −0.127 eV per atom and 7.2 Å³ per atom, and is listed with 15 atoms in its primitive cell. On its own mesh of k-points, that structure's gap is 3.3 eV in r²SCAN.", "The relaxed crystal is itself among the listed phases, one from the Materials Project, and the Materials Project or the COD lists a sample in its space group.", "No moments survive from a start with parallel spins.", "The band gap is indirect, from a point near k = (0.33, 0, 0.29) to a point near k = (0.54, 0, 0.17). At their nearest, the two edges' k-points lie 0.28 Å⁻¹ apart. The least direct gap lies at the zone-boundary point k = (0.5, 0, 0.5). Here k is in the reciprocal axes of the conventional cell."]}, "run_times": {"relaxation_and_ground_state": ["The learned potential PET-MAD, first guess at the structure, which DFT may not use (15 atoms): 9 s on 4 vCPUs (AMD EPYC).", "r²SCAN single point, 2 runs (15 atoms): 7 s (7×7×7 k-mesh) and 8 s (80 k-points, spin-polarised) on 4 vCPUs (AMD EPYC).", "r²SCAN relaxation (15 atoms, 80 k-points, 7 steps): 8 s on 4 vCPUs (AMD EPYC).", "r²SCAN single point with band energies, 3 runs (15 atoms, 80 k-points): from 3 s (bands at 15 k-points) to 8 s (bands at 67 k-points) on 4 vCPUs (AMD EPYC), summing to 17 s.", "Together these used 3.3 vCPU-minutes."]}}